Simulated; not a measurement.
{"formula": "CsCe2Br7", "space_group": "Pnma", "property": "orbital make-up of the electronic states", "method": {"name": "r²SCAN+U (U = 1 eV on Ce), with Löwdin's projections of the states", "program": "dft", "known_error": "We haven't tested it with a U on an f shell, and without a U another choice of orbitals often changes a share by 10 to 60% of itself, and typically moves a centre by 0.1 eV, or by 0.3 for an early metal's d and 0.7 for a metal's p."}, "notes": ["The DFT code projects the states on free atoms' orbitals, made orthogonal by Löwdin's method, and our own script averages over energy, so counts and shares are approximate.", "A shell's centre is the mean energy of the middle 80% of its filled states, over all its element's atoms, and its marks are the means around their 10% and 90% points. Its count includes its share of the bonds, so a formally empty shell has one too.", "Energies are from the valence-band top, and states are counted down to −12 eV, or −17 for Cs 5p, Ce 5d and Br 4p. A shell may have gaps between its marks, so its centre is a mean and needn't be a level. Weight in a distant band can pull a mark far out, and the centre too.", "The U lowers the filled states of the shell that it acts on and raises the empty ones, so these figures depend on its size.", "The shares of the highest filled and the lowest empty state are means over any states that are degenerate with them. Those within 0.3 eV can differ, since a flatter band nearby can outweigh that state.", "The rest of the states lies in shells that aren't named, such as most elements' outer s, or in no orbital, as between the atoms. Most metals' empty p shells aren't projected on, so their neighbours' counts and shares take in part of that weight.", "The empty d shell of Cs isn't projected on, so the other atoms' shares take in part of that weight.", "The d shell of Ce is wide enough to take in part of the neighbours' states, so its weight in the filled states can be too high.", "These states are calculated without spin–orbit coupling, which would split Br 4p, Ce 4f and Cs 5p.", "The remaining notes are on the crystal's structure and ground state.", "In our tests on UO₂, CeO₂ and CeF₃, the gap in r²SCAN+U was about 1 to 3 eV too narrow (against the measured gaps in Chen and Kaltsoyannis, J. Phys. Chem. C 126, 11426, 2022; Lukens et al., Chemical Science, 2023; and Itoh et al., Journal of Luminescence, 2009).", "r²SCAN+U can choose the wrong magnetic order, or give one to a crystal that really has none."], "caution": "The crystal's structure or ground state is in some doubt; see the notes after the results.", "values": {"filled_shells": {"Cs 5p": {"electrons_per_atom": 6.0, "centre_eV": -7.6, "lower_mark_eV": -7.7, "upper_mark_eV": -7.6}, "Ce 5d": {"electrons_per_atom": 1.6, "centre_eV": null, "lower_mark_eV": null, "upper_mark_eV": -1.9}, "Ce 4f": {"electrons_per_atom": 1.2, "centre_eV": -0.23, "lower_mark_eV": -1.9, "upper_mark_eV": 0.0}, "Br 4p": {"electrons_per_atom": 5.4, "centre_eV": -2.29, "lower_mark_eV": -3.3, "upper_mark_eV": -1.4}}, "shares_within_0.3_eV_of_the_valence_band_top_percent": {"Ce 4f": 96, "Br 4p": 3}, "shares_within_0.3_eV_of_the_conduction_band_bottom_percent": {"Ce 4f": 96, "Br 4p": 2, "Ce 5d": 1}, "shares_of_the_highest_filled_state_percent": {"Ce 4f": 94, "Br 4p": 6}, "shares_of_the_lowest_empty_state_percent": {"Ce 4f": 98, "Ce 5d": 1, "Br 4p": 1, "the rest": 1}, "other_spins_edge_below_the_valence_band_top_eV": 1.17, "other_spins_edge_above_the_conduction_band_bottom_eV": 0.86, "top_and_bottom_have_opposite_spins": false}, "structure": {"cell": {"a": 14.091, "b": 7.636, "c": 13.926}, "sites": [["Cs", "4c", 0.0494, 0.25, 0.192], ["Ce", "4c", 0.2372, 0.25, 0.5381], ["Ce", "4c", 0.251, 0.25, 0.8397], ["Br", "4c", 0.3988, 0.25, 0.6849], ["Br", "8d", 0.1152, 0.0099, 0.4195], ["Br", "8d", 0.1275, 0.01, 0.9579], ["Br", "8d", 0.1742, 0.0035, 0.691]], "relaxed_in": "r²SCAN+U (U = 1 eV on Ce)", "starting_structure": "a measured one from the Crystallography Open Database"}, "ground_state": {"method": "r²SCAN+U", "program": "dft", "energy_above_hull_meV_per_atom": 0, "magnetic_order": "ferromagnetic", "kind_of_order_is_decided_in_this_method": false}, "notes_on_the_results": {"notes": ["Part of Ce 5d lies far down, among the s bands, which pull its lower mark down to −13.3 eV, and can pull its centre too, which comes out at −3.76 eV, so neither is given as a value.", "The highest energy at which Cs 5p holds most of the states is −7.52 eV, and the next band begins 3.70 eV above that.", "The remaining notes are on the crystal's structure and ground state.", "The magnetic order is undecided, since the lowest states are too close to rank with confidence.", "The electrons with a U may settle in several states, and this is the lowest that a search found in this cell."]}, "run_times": {"this_property": ["r²SCAN+U single point with density of states (40 atoms, 36 k-points, 128-point k-mesh for the density of states, spin-polarised): 14 min on 16 vCPUs (AMD EPYC)."]}}